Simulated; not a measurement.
{"formula": "YbMg2Bi2", "space_group": "P-3m1", "property": "Seebeck coefficient against doping and temperature", "of": {"carriers": "holes"}, "method": {"name": "Boltzmann equation at a constant relaxation time, on HSE06's bands with spin–orbit coupling, as our own script fitted them to its levels and r²SCAN's", "program": "The DFT code and BoltzTraP2 26.3.1", "known_error": "In our tests on five undoped semimetals at 300 K, it had the wrong sign in two, and missed the measured coefficients by 8 to 79 μV/K, while it gave another, Fe₂VAl, a false gap of about 1 eV. In later tests with the DFT code on ScAs and WSi₂, whose bands overlap by over 1 eV, it had the right signs, and missed their small coefficients by up to 7 μV/K. Our only test on a doped crystal whose bands overlap by over 0.1 eV in r²SCAN was Cu₃SbSe₄, which is really a semiconductor, and there it missed measured coefficients by up to 370 μV/K."}, "notes": ["BoltzTraP2 interpolated the bands from 465 k-points that symmetry leaves distinct, and misses further points near the edges by about 14 meV.", "The undoped values hang on the gap, and the coefficient above all on the assumption that electrons and holes have the same relaxation time. At 300 K they hold only for a perfect crystal, since a real one's defects can outnumber so few carriers.", "Each mass is that of one parabolic band with as many holes and the same conductivity or Seebeck coefficient. Those are of the holes alone, and count the undoped crystal's own among them.", "The values without an axis are for grains of all orientations side by side.", "While one sign of carrier conducts, the coefficient depends on how the relaxation time changes with energy, and not on its length. The second set of values has scattering in proportion to the density of states, which in doped crystals missed measurements by more, nearly always falling short, and sometimes had the wrong sign.", "The highest power factor is sought among the dopings of 10¹⁷ to 10²¹ per cm³ that give the coefficient the carriers' own sign, and leave the Fermi level within 0.5 eV of the gap.", "Doping only moves the Fermi level in the static crystal's bands, which is crude at 10²¹ per cm³. Phonon drag and polarons are left out, and whether the crystal can be so doped or so heated isn't calculated.", "The remaining notes are on the crystal's structure and ground state.", "r²SCAN binds trivalent Yb too weakly, by about 0.6 eV for each Yb atom beyond its usual error, and divalent YbCl₂ by 0.4, in our tests against measurement."], "caution": "Some of these results are doubtful; see the notes after them.", "structure": {"cell": {"a": 4.721, "c": 7.566}, "sites": [["Yb", "1a", 0, 0, 0], ["Mg", "2d", "1/3", "2/3", 0.3694], ["Bi", "2d", "1/3", "2/3", 0.7623]], "relaxed_in": "r²SCAN+rVV10", "starting_structure": "a measured one from the Crystallography Open Database"}, "values": {"seebeck_coefficient_microvolt_per_K": null}, "ground_state": {"method": "r²SCAN+rVV10", "program": "dft", "energy_above_hull_meV_per_atom": 0, "magnetic_order": "none"}, "notes_on_the_results": {"notes": ["The fit to HSE06's levels misses by more than our check allows. The interpolation misses further points near the edges by about 14 meV, which is more than our check allows. So the figures are only a guide, and aren't counted as this crystal's values.", "The bands are r²SCAN's, corrected by a fit to HSE06's own levels at 88 k-points. Near the edges the fit misses a point that is left out of it by about 162 meV, on average.", "The bands have a gap of 0.22 eV, against an overlap of 0.16 eV in r²SCAN with spin–orbit coupling. HSE06 places f bands only roughly, so these results would be unreliable if the narrow f bands of Yb lay near a band edge, which this calculation doesn't tell.", "Within 0.3 eV of their top, the valence bands have maxima at a point near k = (0.01, 0.01, 0) (one valley). Here k is in the reciprocal axes of the conventional cell. Near the valence band's top the fit misses one of HSE06's own levels by 228 meV, so a valley there may be only the fit's, and the holes' masses and coefficients may be well off. Valleys with a barrier of under 15 meV between them count as one.", "If the real crystal has a gap, even HSE06 may leave it too narrow or closed, since the structure was relaxed without one, which can move the bonds that set it.", "The undoped crystal's own electrons and holes change the coefficient by 10 μV/K or more up to 10¹⁹ per cm³ at 600 K and up to 10¹⁹ at 900 K, and the second set's often at heavier doping and lower temperature too. Those values hang on the gap, and on giving electrons and holes the same relaxation time.", "A null Seebeck coefficient at one doping is where the Fermi level would lie over 0.5 eV beyond the gap, which wasn't calculated.", "The remaining notes are on the crystal's structure and ground state.", "r²SCAN puts ytterbium's filled 4f states too high, which often closes a gap. In that functional the crystal's electrons nearly fill whole bands, so the real one may well be a semiconductor.", "Spin–orbit coupling takes the ground state's density of states at the Fermi level from 0.09 to 2.25 per eV per atom. So large a change may come from a sharp peak, and is then unreliable."]}, "run_times": {"this_property": ["r²SCAN single point, 3 runs (5 atoms): from 6 s (288 k-points) to 11 s (756 k-points) on 4 vCPUs, summing to 26 s.", "r²SCAN single point with band energies, 3 runs (5 atoms, 450 k-points): from 10 s (bands at 11 k-points) to 19 s (bands at 190 k-points) on 4 vCPUs (Intel Xeon), summing to 40 s.", "r²SCAN single point with band energies (5 atoms, 450 k-points, bands at 639 k-points): 11 s on 16 vCPUs (AMD EPYC).", "r²SCAN+SOC single point with band energies, 10 runs (5 atoms, 450 k-points): from 10 s (bands at 8 k-points) to 23 s (bands at 127 k-points) on 16 vCPUs (AMD EPYC), summing to 2.6 min.", "Gaussian-process model of a hybrid's correction to the bands, 5 runs: 2 to 5 s each on 4 vCPUs (Intel Xeon), summing to 13 s.", "HSE06+SOC single point with band energies, 4 runs (5 atoms, 36 k-points, light settings): from 4.5 min (bands at 19 k-points) to 7.0 min (bands at 24 k-points) on 16 vCPUs (AMD EPYC), summing to 22 min.", "BoltzTraP2, band interpolation and Boltzmann transport (5 atoms, 7 bands, 465 irreducible k-points): 18 s on 4 vCPUs (Intel Xeon).", "BoltzTraP2, band interpolation and search for valleys (5 atoms, 7 bands, 465 irreducible k-points): 16 s on 4 vCPUs (Intel Xeon).", "Together these used 6.8 vCPU-hours."]}}